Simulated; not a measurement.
{"property": "local vibrational modes of a defect", "host": "germanium", "formula": "Ge", "defect": "N on a site of Ge paired with N on a site of Ge", "symbol": "N_Ge–N_Ge", "charge": "0", "space_group_of_the_host": "Fd-3m", "series": ["Local modes of N on a site of Ge paired with another defect, in germanium", "Local modes of N_Ge–N_Ge in germanium, by charge", "Local modes of N_Ge–N_Ge(0) across hosts"], "method": "Every value is calculated by DFT, and not measured, in the plane-wave PAW program VASP 6.6.1, and is in the meta-GGA r²SCAN unless it's under another method's name. The cell has 64 sites, on the measured lattice (at 298 K, doi:10.1107/S0021889875010965), with a shifted 2×2×2 k-mesh, a cutoff of 500 eV and the PAW files Ge_d and N_GW_new. Each run began with a rough one in PBEsol. The form and spin that it starts from were the lowest at this charge in HSE06, in a search of many sites, shapes and spins in our DFT code, on an earlier build, in which this charge is stable for some Fermi levels. That leaves out states whose carrier spreads into the host's bands. Such a search misses a lower form in about 4% of cases. r²SCAN relaxed that start, and moved each light atom (N#2 and N#1) by ±0.02 Å along three axes. The other force constants began as the perfect supercell's in r²SCAN, with guessed springs for new bonds. Those that a local mode needs were then calculated, by further moves along it, until at least 95% of it lay along calculated moves. That analysis is by our own code. To compare methods, r²SCAN, the screened hybrid HSE06 and the GGAs PBEsol and RPBE were each set to relax the defect in a cell of 64 sites with one k-point, and to move it there along the highest of those modes, up to three (only the highest of a degenerate set), allowing for a small change in their shape. All keep that one lattice. Each method's own would change its values. There is no dispersion term, spin–orbit coupling, temperature or zero-point expansion of the lattice.", "lab_check": "For modes of heavier atoms, r²SCAN passed a check against 45 measured lines in semiconductors, with none in an oxide. It found no mode for one. Its harmonic values of the rest were 2.0% off on average and 9% at worst, and its changes between defects in one host were 8% off, with the right sign in 269 of the 270 that were over 3%. HSE06 was about 2% off, and PBEsol and RPBE 3 to 4% too low. Over both H and heavier atoms, 45 isotope shifts were 4.6% off. Most of the measured lines were read in abstracts, reviews and tables, and no mode in a gap of the host's bands was among them.", "known_error": "No larger cell was tried in this host. In silicon, a cell of this size with this k-mesh mostly gave wavenumbers up to 3% lower than one of 216 sites, and another structure for H beside Pt or Ag. Harder PAW files at 950 eV changed 115 defects' modes by 0.5% on average and 7% at most. Moving every atom changed three defects' by at most 0.2%. A mode near a band's edge can count as local in one cell and not in another, and one can be missed if it's weakly localised, above all in a gap, or if it lies mostly on a displaced neighbour. Under 1,000 cm⁻¹ HSE06's values, which come from its forces, are now and then rough. ", "definitions": "A local mode here lies outside the perfect crystal's phonon bands (over 1% above their top, or in a gap and 2.5% clear of them), and has at least 30% of its kinetic energy on the light atoms and their neighbours. The defect's other atoms may have modes of their own, which are given apart, and only where they were calculated and lie over 2% above the bands. The point group is that of the atoms within about 3 Å of the defect, to 0.05 Å. Modes that it makes degenerate are given as one, at their mean, since the cell's shape and its k-points can split them, and can lower the point group too. Wavenumbers are harmonic unless they're called anharmonic, and are for each element's commonest isotope. Whether a mode shows in infrared absorption or Raman scattering isn't calculated. A light atom's force constants and own wavenumbers are with every other atom held, along its three principal axes, and aren't lines of a spectrum. Its quartiles are those of the wavenumbers among which its kinetic energy along that axis is shared once all atoms move. Inside the host's bands these are rough, since they rest mostly on the perfect crystal's force constants, and are no sharp lines. A small v is a vacancy.", "notes": ["In r²SCAN an empty level lies only 0.18 eV above a filled one of the same spin, which can soften its modes too much.", "A light atom's bond is 0.9% off that of the search, whose cell had 216 sites, so this cell may be too small for it."], "structure_in_r²SCAN": {"shape": "One N lies 0.58 Å from a 4-fold site of Ge, with 3 Ge at 1.95 Å. One N lies 0.58 Å from a 4-fold site of Ge, with 3 Ge at 1.95 Å. Those two atoms are 3.61 Å apart.", "point_group": "D3d", "atoms_Å": {"N#1": "0.000 0.000 0.000", "N#2": "-2.082 -2.082 2.084", "Ge#3": "0.964 -1.397 -0.963", "Ge#4": "-0.686 -3.046 3.047", "Ge#5": "0.963 0.963 1.397", "Ge#6": "-1.397 0.964 -0.963", "Ge#7": "-3.046 -3.046 0.688", "Ge#8": "-3.046 -0.686 3.047"}, "largest_force_left_eV/Å": 0.005}, "electrons_in_r²SCAN": {"net_spin_μB": 0, "least_gap_within_one_spin_at_the_k_point_eV": 0.18, "energies_of_other_net_spins_above_it_unrelaxed_with_64_sites_and_one_k_point_eV": {"2 μB": 0.34}}, "top_of_the_host's_phonon_bands_in_r²SCAN": "297 cm⁻¹, from the force constants of a perfect cell of 216 sites.", "local_modes": [{"r²SCAN_wavenumber_cm⁻¹": 563, "degeneracy": 2, "split_in_this_cell_into_cm⁻¹": [563, 563], "lies": "90% above the host's phonon bands", "motion": "It's shared by N#1 and N#2.", "shares_of_its_kinetic_energy": {"N#1": 0.53, "N#2": 0.39, "Ge#3": 0.02}, "isotopes_in_r²SCAN": [{"change": "¹⁵N in place of ¹⁴N at N#2 and N#1", "wavenumber_cm⁻¹": 545, "shift_cm⁻¹": -17.5}], "by_method_with_64_sites_and_one_k_point_cm⁻¹": {"r²SCAN": 585, "HSE06": 598, "PBEsol": 572, "RPBE": 570}, "methods'_range_as_%_of_their_mean": 4.9}, {"r²SCAN_wavenumber_cm⁻¹": 562, "degeneracy": 2, "split_in_this_cell_into_cm⁻¹": [562, 561], "lies": "89% above the host's phonon bands", "motion": "It's shared by N#1 and N#2.", "shares_of_its_kinetic_energy": {"N#2": 0.53, "N#1": 0.39}, "isotopes_in_r²SCAN": [{"change": "¹⁵N in place of ¹⁴N at N#2 and N#1", "wavenumber_cm⁻¹": 544, "shift_cm⁻¹": -17.5}], "by_method_with_64_sites_and_one_k_point_cm⁻¹": {"r²SCAN": 583, "HSE06": 600, "PBEsol": 573, "RPBE": 569}, "methods'_range_as_%_of_their_mean": 5.3}, {"r²SCAN_wavenumber_cm⁻¹": 309, "degeneracy": 1, "lies": "4% above the host's phonon bands", "shares_of_its_kinetic_energy": {"N#1": 0.24, "N#2": 0.23, "Ge#3": 0.06, "Ge#6": 0.06, "Ge#5": 0.06, "Ge#7": 0.06, "Ge#8": 0.06, "Ge#4": 0.06}, "moves_for_a_longest_of_1": {"N#1": "-0.58 -0.58 0.58", "N#2": "0.56 0.56 -0.56", "Ge#3": "0.15 -0.05 -0.15", "Ge#4": "0.04 -0.14 0.14", "Ge#5": "0.15 0.15 0.05", "Ge#6": "-0.05 0.15 -0.15", "Ge#7": "-0.15 -0.14 -0.05", "Ge#8": "-0.14 0.04 0.14"}, "changes_of_bonds_with_those_moves": {"N#2–Ge#4": 0.32, "N#2–Ge#7": 0.33, "N#2–Ge#8": 0.32, "N#1–Ge#5": 0.34, "N#1–Ge#3": 0.34, "N#1–Ge#6": 0.34}, "direction_of_N#1's_move": "0° from a ⟨111⟩ direction", "isotopes_in_r²SCAN": [{"change": "¹⁵N in place of ¹⁴N at N#2 and N#1", "wavenumber_cm⁻¹": 305, "shift_cm⁻¹": -4.5}], "by_method_with_64_sites_and_one_k_point_cm⁻¹": {"r²SCAN": 311, "HSE06": 322, "PBEsol": 298, "RPBE": 297}, "methods'_range_as_%_of_their_mean": 8.3}], "light_atoms_in_r²SCAN": [{"atom": "N#2", "neighbours_Å": {"Ge#4": 1.951, "Ge#7": 1.951, "Ge#8": 1.951}, "principal_axes": [{"axis": "0.36 0.46 0.82", "force_constant_eV/Å²": 15.1, "own_wavenumber_cm⁻¹": 542, "quartiles_cm⁻¹": [560, 560, 560]}, {"axis": "0.73 -0.68 0.06", "force_constant_eV/Å²": 15.1, "own_wavenumber_cm⁻¹": 541, "quartiles_cm⁻¹": [560, 560, 560]}, {"axis": "0.58 0.58 -0.58", "force_constant_eV/Å²": 3.21, "own_wavenumber_cm⁻¹": 250, "quartiles_cm⁻¹": [200, 260, 290]}]}, {"atom": "N#1", "neighbours_Å": {"Ge#5": 1.951, "Ge#3": 1.951, "Ge#6": 1.951}, "principal_axes": [{"axis": "0.27 -0.80 -0.53", "force_constant_eV/Å²": 15.2, "own_wavenumber_cm⁻¹": 543, "quartiles_cm⁻¹": [560, 560, 560]}, {"axis": "0.77 -0.15 0.62", "force_constant_eV/Å²": 15.1, "own_wavenumber_cm⁻¹": 541, "quartiles_cm⁻¹": [560, 560, 560]}, {"axis": "-0.58 -0.58 0.58", "force_constant_eV/Å²": 3.24, "own_wavenumber_cm⁻¹": 251, "quartiles_cm⁻¹": [200, 260, 300]}]}], "bonds_by_method_with_64_sites_and_one_k_point_Å": {"mean from N#2 to Ge#4, Ge#7 and Ge#8": {"r²SCAN": 1.94, "HSE06": 1.931, "PBEsol": 1.934, "RPBE": 1.944}, "mean from N#1 to Ge#5, Ge#3 and Ge#6": {"r²SCAN": 1.94, "HSE06": 1.931, "PBEsol": 1.934, "RPBE": 1.944}}, "host_crystal": {"primitive_cell_Å": ["0.0000 2.8289 -2.8289", "-2.8285 -2.8288 0.0000", "0.0000 2.8289 2.8289"], "supercell_matrices": {"64 sites": [[2, 4, 2], [2, 0, 2], [2, 0, -2]]}}, "run_times": ["r²SCAN relaxation, force constants and local modes, in VASP, in the small cell, on a 2×2×2 k-mesh (64 atoms): 12,819 s on 32 vCPUs (Intel Xeon).", "r²SCAN relaxation and displacements, in VASP, in the small cell (64 atoms): 1,825 s on 16 vCPUs (Intel Xeon).", "HSE06 relaxation and displacements, in VASP, in the small cell (64 atoms): 4,093 s on 32 vCPUs (Intel Xeon).", "PBEsol relaxation and displacements, in VASP, in the small cell (64 atoms): 896 s on 16 vCPUs (AMD EPYC).", "RPBE relaxation and displacements, in VASP, in the small cell (64 atoms): 799 s on 16 vCPUs (Intel Xeon).", "r²SCAN single point at another spin, in VASP, in the small cell (64 atoms): 201 s on 32 vCPUs (Intel Xeon)."]}